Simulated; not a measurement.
{"formula": "PbS", "space_group": "Fm-3m", "property": "point defect", "of": {"defect": "interstitial Mo"}, "method": {"name": "DD-RSH-CAM supercell at one k-point, with the atoms relaxed from where r²SCAN+rVV10 left them after a search in PBEsol, and corrected for its size, with r²SCAN+rVV10's changes of energy in a larger supercell of 128 atoms", "program": "VASP 6.6.1, with our DFT code for the band gap and the permittivities, our DFT code for the step to the valence-band top, and pydefect 0.10.1 for the correction", "known_error": "Only four levels of V to Ni in semiconductors were checked, which were 0.5 eV from measured ones on average and up to 1.2; those tests had no larger supercell, no relaxation in the hybrid and no 4d or 5d guest. This method failed a later check on impurities in Ge, which was that check's only host with a gap under 1 eV. It missed 3 of 7 measured levels, and we allowed at most a fifth. With each missed one put at a band edge, it was off by 30% of the gap on average, and a guess of mid-gap by 38%. That leaves out 23 more, which it hadn't settled or hadn't been run for. Any check of this hybrid's levels against measurement, here or in the notes, used r²SCAN's step from the supercell's highest filled level to the valence-band top. None was repeated with the hybrid's own step, which is used here. That step is calculated in our DFT code, and is taken to be the same in VASP."}, "notes": ["Charges from +6 to 0 were calculated, in a supercell of 54 atoms whose images lie 12.6 Å apart. There, at one mean-value k-point, away from Γ, VASP relaxed 22 defect structures with PBEsol, and then, with r²SCAN+rVV10, the best at each charge that the defect held. A relaxation stops, often at its first step in the second functional, once it is predicted to gain under 4 meV more in the first or 8 meV in the second, and that gain is counted. One that runs out of steps may have up to 50 meV left. The size correction (after Kumagai and Oba) uses a static permittivity of over 200.", "Each charge's spin was chosen at a k-point that splits degenerate levels, and in PBEsol unless another came close there, so a higher one may be the true one. Only its likeliest places were calculated, so a lower one may have been missed. Only the nearest neighbours are listed, so longer bonds may be left out.", "The remaining notes are on the crystal's structure and ground state.", "The ground state's two gaps alone don't show whether spin–orbit coupling has inverted the bands.", "Without spin–orbit coupling, the gap in r²SCAN+rVV10 of a compound of Pb, Bi or Po can be far wider than the real one, as it is in PbTe and Bi₂Te₃.", "With spin–orbit coupling a gap in r²SCAN+rVV10 is usually too narrow, unless the bands are inverted, so it needn't be nearer the real one than the gap without."], "caution": "Some of these results are doubtful; see the notes after them.", "values": {"host_band_gap_eV": 0.57, "stable_charges": null, "transition_levels": [{"charges": "+4/+3", "above_valence_band_eV": 0.22, "below_conduction_band_eV": 0.35}, {"charges": "+3/+2", "above_valence_band_eV": 0.46, "below_conduction_band_eV": 0.11}, {"charges": "+2/+1", "above_valence_band_eV": null, "below_conduction_band_eV": null}, {"charges": "+1/0", "above_valence_band_eV": null, "below_conduction_band_eV": null}]}, "structure": {"cell": {"a": 5.941}, "sites": [["Pb", "4a", 0, 0, 0], ["S", "4b", 0.5, 0.5, 0.5]], "relaxed_in": "r²SCAN+rVV10", "starting_structure": "a measured one from the Crystallography Open Database"}, "ground_state": {"method": "r²SCAN+rVV10", "program": "our DFT code", "energy_above_hull_meV_per_atom": 0, "magnetic_order": "none"}, "notes_on_the_results": {"notes": ["VASP then relaxed the perfect cell and eight of the defect's structures in DD-RSH-CAM, on the same lattice but without dispersion forces. The perfect cell's atoms hardly moved. The valence-band top is the perfect cell's highest level, moved by DD-RSH-CAM's own step from its k-point to the true top, and the gap of 0.6 eV is DD-RSH-CAM's by our DFT code. These values leave out spin–orbit coupling, which narrows the ground state's gap by 0.48 eV. The step from the perfect cell's highest filled level to the valence-band top is 0.43 eV, by two DD-RSH-CAM runs in our DFT code on r²SCAN+rVV10's structures: the perfect supercell at its one k-point, and the crystal's own cell on a k-mesh. Having only one k-point shifts that level, usually downwards through the exact exchange, and counting the step from it cancels that error. DD-RSH-CAM's share of exact exchange falls from 100% at short range to 7% at long range, which is the inverse of the crystal's electronic permittivity, and is half way between at 0.4 Å.", "With r²SCAN+rVV10, VASP also relaxed the states that are stable or nearly so in a larger supercell, of 128 atoms whose images lie 16.8 Å apart, and corrected them likewise. That changed their energies by +0.12 eV at +5, −0.05 eV at +4, +0.02 eV at +3, +0.08 eV at +2, +0.30 eV at +1 and +0.40 eV at 0. DD-RSH-CAM wasn't run in that cell, and its energies at those charges are given the same changes.", "As the Fermi level rises through the gap, the defect's charge seems to go from +4 to +3, then +2, then +1, then 0. (+4/+3) lies 0.22 eV above the valence-band top and 0.35 eV below the conduction-band bottom. (+3/+2) lies 0.46 eV above the valence-band top and 0.11 eV below the conduction-band bottom. (+2/+1) isn't settled: at a charge of +1, a further electron may well be held like the one before it, but this method can't show by how much. (+1/0) isn't settled: at a charge of +1, a further electron may well be held like the one before it, but this method can't show by how much. It isn't known whether the defect can turn negative.", "At a charge of +4, with two unpaired electrons and 91% of the atoms' spin on one Mo, it has 4 S at 2.33 to 2.36 Å. At a charge of +3, with three unpaired electrons and 89% of the atoms' spin on one Mo, it has 4 S at 2.42 to 2.47 Å and 2 Pb at 2.87 Å. At a charge of +2, with four unpaired electrons and 85% of the atoms' spin on one Mo, it has 4 S at 2.46 to 2.52 Å and 2 Pb at 2.83 to 2.98 Å.", "The defect's own relaxation in DD-RSH-CAM gained 0.05 eV at +6, 0.04 eV at +5, 0.02 eV at +4, 0.05 eV at +3, 0.03 eV at +2, 0.05 eV at +1 and 0.05 eV at 0.", "No figures are given for its capture of an electron at a charge of +4, since the runs don't settle how much energy the atoms then give to phonons.", "Where Mo has a partly filled d or f shell, its levels are less sure, since its starting structures and spins come from semilocal functionals, and a hybrid too can misplace such a shell. That near the valence-band top, and at so high a charge, (+4/+3) may not lie in the gap at all, given the error of the correction for the cell's size.", "These further numbers aren't settled. Another state at a charge of +1 isn't counted, since some of the charge is in a band. If it is counted, then by DD-RSH-CAM's own states, at +6, +5, +4, +3, +2, +1 and 0, (+2/+1) lies 0.35 eV inside the conduction band, and (+1/0) lies 0.83 eV inside the conduction band. The energy of so spread an electron depends on the cell. At its one k-point, the perfect crystal's lowest empty level lies 0.41 eV above the conduction-band bottom, and the electron gains up to 0.12 eV by exchange with itself."]}, "run_times": {"this_property": ["Our DFT code, r²SCAN DFPT permittivity and Born charges with their ground state (2 atoms, 9×9×9 k-mesh, further k-points of its own for the field's response): 19 s on 4 vCPUs (Intel Xeon 6975P-C).", "Our DFT code, RPA@r²SCAN dielectric matrix at one q-point with its ground state (2 atoms, 2×2×2 k-mesh, 471 empty bands, 150 eV screening cutoff): 3 s on 4 vCPUs (AMD EPYC).", "Our DFT code, DD-RSH-CAM single point (2 atoms, 7×7×7 k-mesh): 9 s on 16 vCPUs (AMD EPYC).", "Our DFT code, DD-RSH-CAM's screened stand-in single point with band energies (2 atoms, 7×7×7 k-mesh, bands at 1 k-point): 12 s on 16 vCPUs (AMD EPYC).", "Our DFT code, r²SCAN single point, 2 runs (2 atoms): 3 s (6×6×6 k-mesh) and 3 s (9×9×9 k-mesh) on 4 vCPUs.", "Our DFT code, r²SCAN single point with band energies, 3 runs (2 atoms): from 2 s (432 k-points, bands at 12 k-points) to 4 s (7×7×7 k-mesh, bands at 4 k-points) on 4 vCPUs (AMD EPYC), summing to 10 s.", "Our DFT code, HSE06 single point with band energies (2 atoms, 7×7×7 k-mesh, bands at 1 k-point): 10 s on 16 vCPUs (AMD EPYC).", "Our DFT code, r²SCAN DFPT Γ-point phonons, permittivity and Born charges with their ground state (2 atoms, 9×9×9 k-mesh, further k-points of its own for the field's response): 24 s on 4 vCPUs (AMD EPYC).", "Our DFT code, r²SCAN DFPT Γ-point phonons with their ground state (2 atoms, 14×14×14 k-mesh): 8 s on 16 vCPUs (AMD EPYC).", "pydefect, finite-size charge corrections, 43 runs: 1 to 5 s each on 4 vCPUs, summing to 99 s.", "Our DFT code, DD-RSH-CAM single point of the perfect supercell for the step to the valence-band top (54 atoms, 1 k-point): 1.8 min on 16 vCPUs (Intel Xeon).", "Our DFT code, DD-RSH-CAM single point with band edges for the step to the valence-band top (2 atoms, 441 k-points): 36 s on 16 vCPUs (Intel Xeon).", "Its runs, timed or not, include those on the perfect crystal, and the semilocal search for the defect's structures."]}}